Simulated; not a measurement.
{"formula": "Al2O3", "space_group": "R3m", "property": "orbital make-up of the electronic states", "method": {"name": "r²SCAN, with Löwdin's projections of the states", "program": "our DFT code", "known_error": "In our tests on 61 crystals, our DFT code and VASP agreed within 0.05 eV on a centre and 1 point on a share nine times in ten, but another choice of orbitals often changes a share by 10 to 60% of itself, and typically moves a centre by 0.1 eV, or by 0.3 for an early metal's d and 0.7 for a metal's p."}, "notes": ["Our DFT code projects the states on free atoms' orbitals, made orthogonal by Löwdin's method, and our own script averages over energy, so counts and shares are approximate.", "A shell's centre is the mean energy of the middle 80% of its filled states, over all its element's atoms, and its marks are the means around their 10% and 90% points. Its count includes its share of the bonds, so a formally empty shell has one too.", "What a shell has below the lowest energy that is counted, as in the 2s bands of N, O and F, is left out, so its count can be short.", "Energies are from the valence-band top, and states are counted down to −12 eV. A shell may have gaps between its marks, so its centre is a mean and needn't be a level. Weight in a distant band can pull a mark far out, and the centre too.", "The shares of the highest filled and the lowest empty state are means over any states that are degenerate with them. Those within 0.3 eV can differ, since a flatter band nearby can outweigh that state.", "The remaining notes are on the crystal's structure and ground state.", "The gap in r²SCAN is typically 20 to 30% too narrow, by our tests."], "caution": "Some of these results are doubtful; see the notes after them.", "values": {"filled_shells": {"Al 3p": {"electrons_per_atom": 0.7, "centre_eV": -4.27, "lower_mark_eV": -6.5, "upper_mark_eV": -1.9}, "O 2p": {"electrons_per_atom": 5.2, "centre_eV": -3.21, "lower_mark_eV": -6.1, "upper_mark_eV": -1.0}}, "shares_within_0.3_eV_of_the_valence_band_top_percent": {"O 2p": 98, "Al 3p": 1, "the rest": 1}, "shares_within_0.3_eV_of_the_conduction_band_bottom_percent": {"Al 3p": 5, "O 2p": 2, "the rest": 92}, "shares_of_the_highest_filled_state_percent": {"O 2p": 99, "the rest": 1}, "shares_of_the_lowest_empty_state_percent": {"the rest": 100}}, "structure": {"cell": {"a": 3.003, "c": 17.34}, "sites": [["Al", "3a", 0, 0, 0], ["Al", "3a", 0, 0, 0.5003], ["O", "3a", 0, 0, 0.1112], ["O", "3a", 0, 0, 0.6653], ["O", "3a", 0, 0, 0.8869]], "relaxed_in": "r²SCAN", "starting_structure": "a calculated one from the Alexandria database"}, "ground_state": {"method": "r²SCAN", "program": "our DFT code", "energy_above_hull_meV_per_atom": 107, "magnetic_order": "none"}, "notes_on_the_results": {"notes": ["The rest of the states lies in shells that aren't named, such as most elements' outer s, or in no orbital, as between the atoms. At the conduction-band bottom it is so large that the named shells are a poor description.", "The remaining notes are on the crystal's structure and ground state.", "The crystal lies 107 meV per atom above another structure of this formula, a measured one (COD 2300448) in space group R-3c."]}, "run_times": {"this_property": ["Our DFT code, r²SCAN single point with density of states (5 atoms, 10×10×10 k-mesh, 21×21×21 k-mesh for the density of states): 4 s on 16 vCPUs (AMD EPYC)."]}}